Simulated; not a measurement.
{"formula": "CaCuScSe3", "space_group": "Cmcm", "property": "refractive index and optical absorption", "method": {"name": "r²SCAN by independent particles, moved to HSE06's gap, without excitons, local fields, phonons or spin–orbit coupling", "program": "dft", "known_error": "In our tests on 54 crystals with direct gaps over 1.2 eV, it missed the refractive index measured below the gap by 3% on average, while Abbe numbers were about a quarter too high, and absorption near the edge was often only half the measured."}, "notes": ["The onsets share the error of HSE06's gap. In our tests on 80 compounds of Cu or Ag, HSE06 missed the measured gap by 0.35 eV on average, and was usually too narrow.", "Coordinates of k are in the reciprocal axes of the conventional cell.", "The remaining notes are on the crystal's structure and ground state.", "r²SCAN puts Cu's and Ag's filled d levels too high, so such a compound's gap is typically 0.6 to 1.1 eV too narrow, and can close."], "caution": "Some of these results are doubtful; see the notes after them.", "structure": {"cell": {"a": 3.895, "b": 13.046, "c": 10.174}, "sites": [["Ca", "4c", 0, 0.2429, 0.25], ["Cu", "4c", 0, 0.5257, 0.25], ["Sc", "4a", 0, 0, 0], ["Se", "4c", 0, 0.9144, 0.25], ["Se", "8f", 0, 0.3622, 0.5626]], "relaxed_in": "r²SCAN", "starting_structure": "a calculated one from the Alexandria database"}, "values": {"refractive_index_at_long_wavelengths": 2.78, "electronic_permittivity": 7.7, "refractive_index_at_589_nm": 3.14, "refractive_index_at_589_nm_by_polarisation": {"along a": 3.12, "along b": 3.11, "along c": 3.2}, "birefringence_at_long_wavelengths": 0.113, "birefringence_at_589_nm": 0.094, "abbe_number": null, "onset_of_direct_absorption_at_1_per_μm_eV": 1.8, "onset_above_band_gap_eV": 0.29, "onset_of_direct_absorption_at_10_per_μm_eV": 2.77, "direct_absorption_at_589_nm_per_μm": 1.6, "efficiency_of_an_ideal_solar_cell_0.5_μm_thick_by_direct_absorption_percent": 19.5}, "ground_state": {"method": "r²SCAN", "program": "dft", "energy_above_hull_meV_per_atom": 8, "magnetic_order": "none"}, "notes_on_the_results": {"notes": ["Every transition is moved up by 0.63 eV, which makes the least direct gap 1.75 eV, as in HSE06. The band gap in HSE06 is 1.51 eV, and without phonons nothing is absorbed between the two.", "The transition across r²SCAN's least direct gap, at the zone-boundary point k = (0, 1, 0), is weak: its Kane energy 2|p|²/m is 0.04 eV, as a mean over polarisations (0.12 along a, 0.00 along b and 0.00 along c). The first transition at that point whose mean Kane energy is 1 eV or more lies 1.23 eV higher.", "Some polarisation reaches 1 per μm at 1.78 eV, and at 2.62 eV all of them do, a spread of 0.85 eV. By axis, it is first reached at 1.78 eV along a, 2.11 eV along b and 2.62 eV along c.", "Up to 9 eV, the mean ε₂, smoothed by 0.1 eV, has peaks of 11 at 3.3 eV and 9.4 at 5.2 eV.", "Light of 589 nm lies above the direct gap, so the index there is the real part of a complex one, which we haven't tested and which can change fast with the wavelength. The mean index rises by 0.3899 from 656 to 486 nm, for an Abbe number of 5.5, which doesn't count, since the crystal absorbs at or near those wavelengths.", "Sunlight (AM1.5G) offers 28.6 mA/cm² above the band gap of 1.51 eV, of which a film 500 nm thick on a mirror, with no reflection at its front, absorbs 17.6 by direct transitions. With only the radiative loss of a perfect absorber with that gap, a film's efficiency would be 19.5%.", "Spin–orbit coupling, which is left out, narrows the band gap by 0.07 eV, and may move the onsets by as much.", "The remaining notes are on the crystal's structure and ground state.", "The crystal lies 8 meV per atom above another structure of this formula, one from Alexandria in space group P2_1/m."]}, "run_times": {"this_property": ["HSE06 single point with band energies (12 atoms, 81 k-points, bands at 4 k-points): 37 s on 16 vCPUs (AMD EPYC).", "r²SCAN single point with independent-particle optics (12 atoms, 144 k-points, 158 bands, k·p interpolation between the k-points): 1.8 min on 4 vCPUs (AMD EPYC).", "r²SCAN single point with independent-particle optics (12 atoms, 144 k-points, 1 k-point for the optics, 38 empty bands): 36 s on 4 vCPUs (AMD EPYC).", "Together these used 19 vCPU-minutes."]}}